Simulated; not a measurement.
{"formula": "La3Rh6Ge5", "space_group": "Pmmn", "property": "orbital make-up of the electronic states", "method": {"name": "r²SCAN, with Löwdin's projections of the states", "program": "our DFT code", "known_error": "In our tests on 61 crystals, our DFT code and VASP agreed within 0.05 eV on a centre and 1 point on a share nine times in ten, but another choice of orbitals often changes a share by 10 to 60% of itself, and typically moves a centre by 0.1 eV, or by 0.3 for an early metal's d and 0.7 for a metal's p."}, "notes": ["Our DFT code projects the states on free atoms' orbitals, made orthogonal by Löwdin's method, and our own script averages over energy, so counts and shares are approximate.", "A shell's centre is the mean energy of the middle 80% of its filled states, over all its element's atoms, and its marks are the means around their 10% and 90% points. Its count includes its share of the bonds, so a formally empty shell has one too.", "Energies are from the Fermi level, and states are counted down to −12 eV, or −17 for La 5d, Ge 4s and Ge 4p. A shell may have gaps between its marks, so its centre is a mean and needn't be a level. Weight in a distant band can pull a mark far out, and the centre too.", "Densities of states are of both spins, and are converged to about 5%, except beside narrow peaks and in dips. Those at the Fermi level are averaged over about 0.1 eV, so beside a steep edge they take in its tail.", "The rest of the states lies in shells that aren't named, such as most elements' outer s, or in no orbital, as between the atoms. Most metals' empty p shells aren't projected on, so their neighbours' counts and shares take in part of that weight.", "The d shell of La is wide enough to take in part of the neighbours' states, so its weight in the filled states and at the Fermi level can be too high.", "The f shell of La is empty in the free atom, so its count is mixed in from other states, and its weight in the filled states and at the Fermi level depends much on the projection."], "structure": {"origin_choice": 2, "cell": {"a": 4.112, "b": 12.71, "c": 10.2}, "sites": [["La", "2a", 0.25, 0.25, 0.2472], ["La", "4e", 0.25, 0.5946, 0.2405], ["Rh", "2b", 0.25, 0.75, 0.0041], ["Rh", "2b", 0.25, 0.75, 0.5233], ["Rh", "4e", 0.25, 0.08, 0.4897], ["Rh", "4e", 0.25, 0.5482, 0.8974], ["Ge", "2a", 0.25, 0.25, 0.6046], ["Ge", "4e", 0.25, 0.1257, 0.9951], ["Ge", "4e", 0.25, 0.5746, 0.645]], "relaxed_in": "r²SCAN", "starting_structure": "a calculated one from the Alexandria database"}, "values": {"filled_shells": {"La 5d": {"electrons_per_atom": 2.1, "centre_eV": -2.75, "lower_mark_eV": -7.6, "upper_mark_eV": -0.4}, "La 4f": {"electrons_per_atom": 0.2, "centre_eV": -1.96, "lower_mark_eV": -4.9, "upper_mark_eV": -0.3}, "Rh 4d": {"electrons_per_atom": 8.3, "centre_eV": -2.73, "lower_mark_eV": -4.6, "upper_mark_eV": -1.2}, "Ge 4s": {"electrons_per_atom": 1.4, "centre_eV": -9.13, "lower_mark_eV": -9.9, "upper_mark_eV": -4.7}, "Ge 4p": {"electrons_per_atom": 2.7, "centre_eV": -3.36, "lower_mark_eV": -5.2, "upper_mark_eV": -0.8}}, "states_at_the_fermi_level_per_eV_per_atom": 0.4, "mean_states_per_eV_per_atom_in_ranges_from_the_fermi_level": {"−1.5 to 0 eV": 0.61, "−0.3 to 0 eV": 0.44, "0 to 0.3 eV": 0.47, "0 to 1.5 eV": 0.59}, "shares_at_the_fermi_level_percent": {"Rh 4d": 36, "Ge 4p": 26, "La 5d": 25, "La 4f": 4, "Ge 4s": 3, "the rest": 7}, "states_at_the_fermi_level_per_eV_per_atom_of_its_element": {"La 5d": 0.48, "La 4f": 0.067, "Rh 4d": 0.34, "Ge 4s": 0.031, "Ge 4p": 0.29}}, "ground_state": {"method": "r²SCAN", "program": "our DFT code", "energy_above_hull_meV_per_atom": 35, "magnetic_order": "none"}, "notes_on_the_results": {"notes": ["Within 1.5 eV of the Fermi level the density of states, per eV and atom and averaged over about 0.1 eV, is highest (1.27) at the lower end of that range. Within 1.5 eV of the Fermi level it is lowest (0.40) at +0.05 eV."]}, "run_times": {"this_property": ["Our DFT code, r²SCAN single point with density of states (28 atoms, 108 k-points, 672-point k-mesh for the density of states): 13 min on 16 vCPUs (Intel Xeon)."]}}